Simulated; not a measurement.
{"reaction": "AlMe2(iPr) → AlHMe2 + propene", "what": "β-Hydride elimination from iPr in isopropyldimethylaluminium, in the gas", "ligands": {"Me": "methyl", "iPr": "isopropyl"}, "about": "Each species is calculated as one uncharged molecule in vacuum, in its lowest form found, whatever its form in a real solid, liquid or vapour. Molecules are chosen to fill series, and some have never been made.", "series": ["β-Hydride elimination from iPr in MMe2(iPr), in the gas", "β-Hydride elimination from X in AlMe2X, in the gas", "β-Hydride elimination from iPr in Al(iPr)Z2, in the gas"], "method": {"program": "The DFT code, in Gaussian basis sets, with all electrons and scalar relativity (X2C).", "structures": "Shapes, conformers and spins were searched with the learned potential OrbMol-v2. The lowest few of each spin were then relaxed in PBE0-D3(BJ), which also gave the harmonic vibrations. That used x2c-TZVPPall on C and H, and the energies' basis on other atoms.", "energies": "Single points on those structures, each with a search for lower electronic states, in x2c-TZVPPall (quadruple zeta from K on) with added diffuse functions, and with no counterpoise correction. Open shells are unrestricted, and so is a singlet where that lowers it. Each species has the spin that is lowest in ωB97M-V, which is the main method. ωB97M(2) is a double hybrid.", "CCSD(T)": "On restricted Hartree–Fock orbitals, in x2c-TZVPPall, plus MP2's change on going to x2c-QZVPPall with added diffuse functions. Hf to Hg instead have cc-pwCVTZ-PP and cc-pwCVQZ-PP, with core potentials. The valence is correlated, with any shells just under it, and the rest is frozen. It isn't extrapolated to a complete basis.", "thermal_terms": "An ideal gas at 1 bar, of rigid rotors with PBE0-D3(BJ)'s unscaled harmonic vibrations. The entropy of modes under about 100 cm⁻¹ is damped by Grimme's formula. Only one conformer counts, so entropies and free energies of floppy molecules are rough. All the methods share these terms, and the spin–orbit shift.", "charges_and_bond_orders": "Intrinsic charges and spin populations come from the DFT code's own form of intrinsic atomic orbitals, and bond orders are Wiberg–Mayer indices in similar orbitals.", "spin_orbit_coupling": "Only degenerate radicals' first-order lowering is counted, from their PBE0 orbitals, or for a free atom from the DFT code's built-in PBE atom."}, "check_against_measurements": "This kind of step is unchecked, as the check had no such case. On 16 measured enthalpies of reductive elimination (of H2, CH4, SiH4 or a halogen, mostly from groups 13 and 14), ωB97M-V is off by a mean of 11 kJ/mol (3.7%), and passes the marks that were set beforehand.", "check_of_the_search": "Of 139 random reactions that were searched again, with 2.5 times the effort and other random starts, 0 of 263 species and 2 of 32 saddles came out over 4 kJ/mol lower. The largest fall in a barrier was 41 kJ/mol (13%). The reaction enthalpies moved by a mean of 0.1 kJ/mol (0.04%). That leaves out 1 whose repeat hadn't ended.", "products_less_reactants": {"enthalpy_at_298_K_kJ_per_mol": {"ωB97M-V": 99.7, "PBE0-D3(BJ)": 110.7, "r²SCAN-D4": 102.7, "ωB97M(2)": 99.3, "CCSD(T)": 95.8}, "agreement": "The 5 values agree on its sign. They span 15 kJ/mol, or 15% of ωB97M-V's.", "its_parts_kJ_per_mol": {"ωB97M-V electronic energy": 115.8, "spin–orbit shift": 0.0, "PBE0-D3(BJ) zero-point energy": -17.1, "heating to 298 K": 1.0}, "PBE0-D3(BJ)_entropy_at_298_K_J_per_mol_K": 151, "ωB97M-V_Gibbs_energy_at_1_bar_kJ_per_mol": {"298 K": 55, "500 K": 22, "700 K": -9}, "D3(BJ)_dispersion's_part_of_PBE0's_value_kJ_per_mol": 11.5}, "barrier": {"path": "One step, in the reactant's spin, in which a hydrogen moves from the ligand's β carbon to the centre, through a four-membered ring. No other mechanism was searched, and one may be faster.", "search": "It's the lowest found in 16 tries with the learned potential OrbMol-v2, refined in PBE0-D3(BJ). Only the potential's own saddle, which lies close by, was followed downhill to both sides.", "check_against_measurements": "A check on 9 measured activation energies (of β-hydride elimination from alkyls of B, Al and Ga, and of the decay of SiH4, Si2H6 and GeH4) missed its marks, as only 5 gave a saddle in PBE0. With ωB97M-V added for such saddles, 9 of the same cases give one, and ωB97M-V is off by a mean of 10 kJ/mol (6.3%), and most on Si2H6, whose saddle lies under its products. Its changes between like molecules are 83% off, and too few are clear for a verdict.", "from_the_separate_reactants_to_the_saddle_without_tunnelling": {"enthalpy_at_298_K_kJ_per_mol": {"ωB97M-V": 124.8, "PBE0-D3(BJ)": 116.2, "r²SCAN-D4": 104.8, "ωB97M(2)": 129.4, "CCSD(T)": 127.4}, "agreement": "The 5 values agree on its sign. They span 25 kJ/mol, or 20% of ωB97M-V's.", "its_parts_kJ_per_mol": {"ωB97M-V electronic energy": 136.2, "spin–orbit shift": 0.0, "PBE0-D3(BJ) zero-point energy": -8.6, "heating to 298 K": -2.9}, "PBE0-D3(BJ)_entropy_at_298_K_J_per_mol_K": -27, "ωB97M-V_Gibbs_energy_at_1_bar_kJ_per_mol": {"298 K": 133, "500 K": 136, "700 K": 139}, "D3(BJ)_dispersion's_part_of_PBE0's_value_kJ_per_mol": -2.0}, "saddle_in_PBE0-D3(BJ)": {"imaginary_wavenumber_cm⁻¹": 704, "breaking": [{"bond": "C–H", "length_Å": 1.697, "order": 0.3}, {"bond": "Al–C", "length_Å": 2.152, "order": 0.42}], "forming": [{"bond": "Al–H", "length_Å": 1.677, "order": 0.52}], "moving_hydrogen's_intrinsic_charge_e": -0.14, "centre's_intrinsic_charge_e": 0.98, "atoms_Å": "Al 0.000 0.000 0.000; C -0.505 -1.829 -0.498; H -0.058 -2.554 0.187; H -0.173 -2.085 -1.506; H -1.588 -1.969 -0.460; C -0.210 0.865 1.748; H 0.360 0.346 2.524; H -1.257 0.873 2.065; H 0.136 1.902 1.729; C 0.629 1.421 -1.639; C -0.759 1.330 -1.511; C -1.607 0.624 -2.535; H 1.170 2.244 -1.189; H 1.128 0.966 -2.488; H 1.505 0.364 -0.643; H -1.240 2.102 -0.918; H -1.042 -0.159 -3.044; H -1.964 1.321 -3.300; H -2.486 0.150 -2.093"}}, "rates": {"method": "Transition-state theory for this one path, with no tunnelling or recrossing. It's capped where the step or its reverse would outrun the collisions of hard spheres 5 Å across. It's the forward rate alone, in the high-pressure limit, so a small molecule at a reactor's pressure can be far slower, and a surface far faster. The rates aren't checked against measurements, and an error of 10 kJ/mol changes one 8-fold at 300 °C. The methods share their entropies, whose error can be tenfold too, and isn't in the spread.", "200 °C": {"log10_of_the_rate_per_s": {"ωB97M-V": -2.0, "PBE0-D3(BJ)": -1.1, "r²SCAN-D4": 0.2, "ωB97M(2)": -2.5, "CCSD(T)": -2.3}, "spread_across_methods_in_powers_of_ten": 2.7, "in_ωB97M-V": {"set_by": "the saddle", "ΔH_kJ_per_mol": 124, "log10_of_the_prefactor_of_exp(−ΔH/RT)_per_s": 11.7}}, "300 °C": {"log10_of_the_rate_per_s": {"ωB97M-V": 0.6, "PBE0-D3(BJ)": 1.3, "r²SCAN-D4": 2.4, "ωB97M(2)": 0.1, "CCSD(T)": 0.3}, "spread_across_methods_in_powers_of_ten": 2.2, "in_ωB97M-V": {"set_by": "the saddle", "ΔH_kJ_per_mol": 124, "log10_of_the_prefactor_of_exp(−ΔH/RT)_per_s": 11.8}}, "400 °C": {"log10_of_the_rate_per_s": {"ωB97M-V": 2.4, "PBE0-D3(BJ)": 3.0, "r²SCAN-D4": 3.9, "ωB97M(2)": 2.0, "CCSD(T)": 2.2}, "spread_across_methods_in_powers_of_ten": 1.9, "in_ωB97M-V": {"set_by": "the saddle", "ΔH_kJ_per_mol": 123, "log10_of_the_prefactor_of_exp(−ΔH/RT)_per_s": 11.9}}}, "species": [{"species": "AlMe2(iPr)", "name": "isopropyldimethylaluminium", "formula": "C5H13Al", "spin": "singlet", "starts_relaxed": {"by the learned potential": 24, "by DFT, until clearly higher": 2}, "in_PBE0-D3(BJ)": {"bonds_to_the_centre": [{"ligand": "Me", "count": 2, "distances_Å": {"Al–C": 1.959}, "bond_order": 0.83, "relaxed_force_constant_N_per_m": 224, "ligand's_intrinsic_charge_e": -0.39}, {"ligand": "iPr", "count": 1, "distances_Å": {"Al–C": 1.976}, "bond_order": 0.78, "relaxed_force_constant_N_per_m": 209, "ligand's_intrinsic_charge_e": -0.38}], "angles_degrees": {"C–Al–C": [119, 120, 121]}, "centre's_charge_e": {"intrinsic": 1.15, "Bader": 2.29}, "dipole_moment_D": 0.2, "highest_filled_level_eV": -6.77, "orbital_gap_eV": 6.21, "zero_point_energy_kJ_per_mol": 428.1, "entropy_at_298_K_J_per_mol_K": 429, "strongest_harmonic_infrared_bands_[cm⁻¹,km/mol]": [[700, 110], [742, 159], [3011, 110], [3069, 74], [3099, 85]], "atoms_Å": "Al 0.000 0.000 0.000; C -1.189 -1.554 0.087; H -1.345 -1.907 1.110; H -0.753 -2.390 -0.471; H -2.168 -1.361 -0.360; C 1.361 0.309 1.374; H 2.335 0.543 0.933; H 1.491 -0.539 2.049; H 1.092 1.175 1.989; C 1.002 2.214 -1.660; C -0.193 1.279 -1.494; C -0.542 0.589 -2.813; H 0.827 2.960 -2.444; H 1.904 1.662 -1.944; H 1.237 2.754 -0.740; H -1.061 1.897 -1.213; H 0.282 -0.040 -3.166; H -0.744 1.317 -3.608; H -1.422 -0.053 -2.726"}}, {"species": "AlHMe2", "name": "hydridodimethylaluminium (DMAH)", "formula": "C2H7Al", "spin": "singlet", "starts_relaxed": {"by the learned potential": 16, "by DFT, until clearly higher": 1}, "in_PBE0-D3(BJ)": {"bonds_to_the_centre": [{"ligand": "H", "count": 1, "distances_Å": {"Al–H": 1.593}, "bond_order": 0.9, "relaxed_force_constant_N_per_m": 203, "ligand's_intrinsic_charge_e": -0.25}, {"ligand": "Me", "count": 2, "distances_Å": {"Al–C": 1.953}, "bond_order": 0.84, "relaxed_force_constant_N_per_m": 229, "ligand's_intrinsic_charge_e": -0.39}], "angles_degrees": {"C–Al–C": [121], "C–Al–H": [119, 120]}, "centre's_charge_e": {"intrinsic": 1.03, "Bader": 2.27}, "dipole_moment_D": 0.67, "highest_filled_level_eV": -7.76, "orbital_gap_eV": 6.87, "zero_point_energy_kJ_per_mol": 201.6, "entropy_at_298_K_J_per_mol_K": 316, "strongest_harmonic_infrared_bands_[cm⁻¹,km/mol]": [[710, 130], [740, 80], [776, 264], [1216, 54], [1884, 245]], "atoms_Å": "Al 0.000 0.000 0.000; H -1.112 -0.915 -0.681; C -0.494 1.126 1.518; H -1.527 1.475 1.458; H 0.158 1.996 1.629; H -0.413 0.551 2.447; C 1.837 -0.031 -0.665; H 2.546 -0.225 0.146; H 2.001 -0.779 -1.443; H 2.112 0.944 -1.080"}}, {"species": "propene", "name": "propene", "formula": "C3H6", "smiles": "C=CC", "spin": "singlet"}], "run_times": ["search over shapes, conformers and spins, with the learned potential OrbMol-v2, 3 runs (9 to 19 atoms): 14 to 128 s each on 4 vCPUs (AMD EPYC).", "PBE0-D3(BJ) relaxations and vibrations, in the DFT code (19 atoms): 138 s on 8 vCPUs (AMD EPYC).", "single points in four functionals, with PBE0's charges and bond orders, in the DFT code, 2 runs (19 atoms): 88 to 92 s each on 8 vCPUs (AMD EPYC).", "PBE0-D3(BJ) relaxations and vibrations, in the DFT code, 2 runs (9 to 10 atoms): 12 to 19 s each on 4 vCPUs (AMD EPYC).", "single points in four functionals, with PBE0's charges and bond orders, in the DFT code, 2 runs (9 to 10 atoms): 27 to 32 s each on 4 vCPUs (AMD EPYC).", "CCSD(T) in a triple-zeta basis, and MP2 in a quadruple-zeta one, in the DFT code, 2 runs (19 atoms): 138 to 168 s each on 16 vCPUs (AMD EPYC).", "CCSD(T) in a triple-zeta basis, and MP2 in a quadruple-zeta one, in the DFT code, 2 runs (9 to 10 atoms): 7 to 8 s each on 8 vCPUs (AMD EPYC).", "search for the saddle point, with the learned potential OrbMol-v2 (19 atoms): 370 s on 4 vCPUs (AMD EPYC).", "PBE0-D3(BJ) saddle search and vibrations, in the DFT code (19 atoms): 98 s on 8 vCPUs (AMD EPYC)."]}